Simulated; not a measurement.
{"material": "amorphous SiO₂/largely crystalline HfO₂ with an oxide layer of 75% Ce and 25% Al", "family": "dipole layers between amorphous silica and largely crystalline hafnia", "design": {"dopant": "Al", "codopant": "Ce", "share": 75}, "added_cations_1e14_per_cm2": {"Al": 1.81, "Ce": 5.44}, "method": "Learned potentials made this structure. NEP89 quenched the two films, and PET-MAD relaxed them, and then, with every mass set to 25 u, melted the middle of the stack at 5000 K, held it at 3200 K for 4.5 ps, cooled it to 1400 K in 9 ps and then to 100 K, and relaxed it. r²SCAN at 500 eV (PAW, Γ point, dipole correction) then relaxed it for up to 12 steps, towards 0.12 eV/Å. Atoms tagged 0 stayed where the potentials put them, and those tagged 2 moved as one body. The undoped stacks' and crystalline oxides' values were calculated beforehand in the DFT code, with the same PAW files. A threshold shift is the vacuum step of a blank, which is the same stack with a layer of HfO₂, less this stack's.", "check_against_measurements": "This method missed its check: for six elements, differences between mean shifts were 0.32 V off, where 0.25 was allowed and predicting no change gives 0.44. That supports a large change's direction, and not its size. The other quantities are unchecked. Measured with Al alone, in other stacks: +40 mV for each 10¹⁴/cm² (Suarez-Segovia et al., IEEE Electron Device Letters), and +0.12 V for 0.56 nm of its oxide (Zheng et al., IEEE Transactions on Electron Devices, 2022). No measured shift was compared for Ce.", "limits": "There is no silicon channel, gate metal or fixed charge, and the layer was put at the interface by hand. The potentials have no explicit long-range electrostatics. PET-MAD's energies favour large dipoles more than r²SCAN's do, so it probably exaggerates differences between layers. The slab's free faces can set its gap. The melt's height is fixed by an assumed volume for each oxide, which the added thickness mostly repeats.", "note": "This is one small glass. Its step scatters from glass to glass by 0.6 to 1.2 V, depending on the layer, so only the mean of many is a prediction. A state's shares are as the DFT code divides it among the atoms, and another division would give other shares.", "zero_of_the_shifts": "The blank only adds HfO₂ to HfO₂, which should shift nothing, yet its vacuum step lies 0.26 ± 0.05 V from that of the stack with no layer, for an unknown cause. So the zero of these shifts is unsure by about that much, and those from the blank were mostly more negative than the measured ones.", "threshold_shift_of_all_cells_V": {"mean": -0.369, "standard_error": 0.062, "cells": 121, "mean_from_the_stack_with_no_layer": -0.102}, "r2SCAN": {"vacuum_step_hafnia_less_silica_eV": -1.101, "slab_gap_eV": 1.134, "highest_filled_state_shares": {"Si": 0.0, "O": 0.95, "Hf": 0.05, "Ce": 0.0, "Al": 0.0}, "lowest_empty_state_shares": {"Si": 0.0, "O": 0.03, "Hf": 0.0, "Ce": 0.97, "Al": 0.0}, "threshold_shift_V": -0.991, "largest_force_left_eV_per_angstrom": 0.087, "dopants": {"Al": {"effective_coordination_number": 4.28, "oxygen_bond_angstrom": 1.783, "share_of_its_oxygens_on_Si": 0.11, "share_of_its_oxygens_on_Hf": 0.78}, "Ce": {"effective_coordination_number": 4.79, "oxygen_bond_angstrom": 2.24, "share_of_its_oxygens_on_Si": 0.56, "share_of_its_oxygens_on_Hf": 0.37}}, "Si_O_Si_bridges": 42, "oxygens_on_one_Si": 12, "O_O_bonds": 0}, "structure_from_the_learned_potentials": {"cell_angstrom": [10.5, 10.5, 29.0], "elements": "Si O Si Si Si O O O O Si O O Si O O O O O Si O O Si O O Si Si O Si O Si O O O O Si O O Si O Si O O O Si Si O Si Si Si O Si O O O Si O O O O O O O O Si O O O O O Si O O O Hf Hf Hf Hf Hf Hf O Hf O Hf O O O O O Hf Hf O O O O Hf O O O Hf O O O O O Hf O O O O Hf Hf Hf Hf O O O O O O O O Hf O Hf O O O Hf O O O O Hf O O O O Hf O Hf O O Hf O O O O Ce O O Ce O Al Ce O O O Al O O O Ce Ce O Ce O O", "tags": "11110110001110111110001100100110001001000111100100111100011001000011011112122121111121212221122221111212121121221211221111211221112211222222122211111111111111111111111", "positions_angstrom": [[9.601, 8.553, 11.568], [9.022, 10.03, 11.67], [6.897, 7.736, 11.691], [2.678, 7.904, 9.313], [8.864, 7.868, 6.354], [10.245, 1.844, 12.0], [2.238, 7.487, 10.804], [5.533, 2.681, 6.692], [7.373, 4.471, 6.052], [2.384, 2.802, 8.907], [2.915, 8.198, 13.307], [9.103, 4.054, 10.547], [5.262, 5.103, 11.844], [10.433, 10.126, 8.582], [5.539, 9.669, 14.884], [8.798, 1.28, 9.778], [9.618, 7.989, 10.031], [3.375, 1.699, 9.567], [8.207, 7.491, 9.374], [9.747, 3.645, 5.403], [7.304, 3.575, 8.496], [9.928, 2.061, 5.783], [6.47, 6.213, 11.902], [0.464, 8.464, 12.369], [4.35, 5.27, 8.811], [6.373, 3.944, 7.202], [3.255, 9.411, 9.26], [0.784, 9.171, 7.57], [3.167, 4.187, 8.692], [1.372, 4.58, 13.536], [1.887, 3.452, 12.484], [6.188, 0.344, 5.673], [8.029, 0.079, 7.518], [1.421, 7.861, 8.256], [1.31, 2.211, 11.594], [2.064, 2.247, 7.444], [4.922, 0.519, 8.025], [6.61, 2.485, 13.104], [10.311, 8.581, 6.433], [8.949, 4.845, 6.184], [3.718, 6.763, 8.891], [1.229, 6.064, 12.839], [8.474, 7.508, 12.166], [8.528, 4.5, 9.105], [4.143, 0.283, 9.451], [1.906, 10.106, 6.887], [2.13, 1.106, 6.31], [8.924, 1.114, 11.378], [5.07, 1.144, 6.525], [5.334, 5.141, 7.543], [6.464, 8.492, 14.257], [6.047, 8.704, 12.64], [4.84, 0.08, 10.898], [7.886, 5.938, 9.542], [7.746, 10.481, 5.912], [3.649, 1.097, 5.727], [9.071, 6.394, 5.679], [4.993, 4.944, 10.259], [6.249, 3.841, 12.245], [9.815, 1.931, 7.412], [0.899, 1.515, 5.312], [8.01, 8.74, 14.349], [9.45, 4.824, 7.741], [9.256, 0.728, 8.351], [8.181, 7.773, 7.839], [7.981, 8.925, 5.473], [4.122, 5.51, 12.85], [7.6, 1.629, 12.129], [8.751, 1.072, 5.195], [1.799, 7.53, 12.349], [6.978, 8.24, 10.161], [1.214, 2.775, 10.037], [5.16, 3.942, 19.91], [7.011, 9.212, 23.376], [6.079, 0.293, 16.48], [8.761, 6.628, 22.277], [5.259, 1.376, 22.274], [3.259, 4.777, 19.642], [5.259, 6.626, 22.278], [8.717, 6.367, 20.179], [6.948, 5.151, 19.648], [9.213, 8.457, 16.77], [5.232, 2.518, 18.46], [3.172, 8.651, 18.841], [1.758, 0.007, 23.745], [6.417, 9.266, 17.807], [0.014, 5.219, 21.797], [7.971, 0.529, 15.826], [0.01, 9.215, 23.376], [1.759, 6.626, 22.281], [0.007, 10.469, 21.792], [3.393, 6.114, 18.17], [1.791, 0.723, 20.133], [3.508, 10.464, 21.79], [0.01, 3.962, 23.378], [7.011, 2.489, 21.986], [1.758, 2.813, 23.802], [1.734, 6.297, 20.159], [8.994, 7.601, 18.452], [7.065, 6.527, 18.051], [8.858, 1.241, 19.936], [8.761, 8.064, 23.803], [10.36, 4.079, 13.903], [5.259, 0.005, 23.747], [6.932, 10.28, 19.642], [0.011, 7.745, 21.986], [1.752, 8.328, 16.384], [8.743, 3.888, 19.686], [8.758, 0.005, 23.751], [5.067, 7.728, 18.483], [8.761, 1.377, 22.276], [3.51, 9.212, 23.375], [10.488, 10.422, 19.541], [1.76, 8.066, 23.805], [0.55, 0.34, 17.7], [10.483, 6.12, 18.092], [7.012, 10.462, 21.791], [3.509, 7.738, 21.989], [5.299, 9.154, 20.019], [4.456, 7.681, 16.538], [0.378, 8.491, 19.134], [3.617, 10.403, 19.664], [0.009, 2.497, 21.983], [1.523, 10.299, 16.047], [2.235, 0.94, 11.973], [7.011, 7.739, 21.987], [8.757, 5.255, 23.748], [1.739, 7.363, 18.159], [8.583, 9.202, 19.619], [10.401, 10.402, 14.937], [5.26, 2.813, 23.8], [3.506, 5.212, 21.795], [0.005, 4.93, 19.753], [5.347, 6.466, 20.096], [7.007, 5.213, 21.792], [3.509, 2.49, 21.987], [5.258, 5.254, 23.75], [3.508, 3.961, 23.378], [8.761, 2.813, 23.804], [1.757, 1.378, 22.273], [6.858, 3.815, 18.03], [5.26, 8.064, 23.801], [7.01, 3.961, 23.376], [1.76, 5.256, 23.757], [1.315, 2.101, 15.775], [1.552, 3.753, 19.67], [7.003, 1.294, 18.245], [3.97, 0.022, 12.912], [3.527, 3.39, 17.872], [8.26, 5.691, 14.408], [9.706, 2.172, 15.32], [5.246, 1.759, 13.509], [8.33, 2.52, 18.622], [3.783, 6.644, 14.961], [3.124, 0.497, 14.923], [5.23, 1.239, 20.169], [4.246, 0.639, 17.874], [8.944, 9.568, 15.502], [7.614, 3.116, 14.245], [2.317, 4.708, 14.846], [4.925, 4.775, 15.654], [3.394, 2.804, 15.739], [8.636, 4.902, 12.623], [5.439, 2.223, 16.304], [6.894, 5.04, 15.933], [9.216, 2.864, 17.127], [6.017, 6.994, 14.655]]}, "structure_after_r2SCAN": {"cell_angstrom": [10.5, 10.5, 29.0], "elements": "Si O Si Si Si O O O O Si O O Si O O O O O Si O O Si O O Si Si O Si O Si O O O O Si O O Si O Si O O O Si Si O Si Si Si O Si O O O Si O O O O O O O O Si O O O O O Si O O O Hf Hf Hf Hf Hf Hf O Hf O Hf O O O O O Hf Hf O O O O Hf O O O Hf O O O O O Hf O O O O Hf Hf Hf Hf O O O O O O O O Hf O Hf O O O Hf O O O O Hf O O O O Hf O Hf O O Hf O O O O Ce O O Ce O Al Ce O O O Al O O O Ce Ce O Ce O O", "tags": "11110110001110111110001100100110001001000111100100111100011001000011011112122121111121212221122221111212121121221211221111211221112211222222122211111111111111111111111", "positions_angstrom": [[9.537, 8.561, 11.568], [8.943, 10.032, 11.678], [6.827, 7.729, 11.656], [2.68, 7.909, 9.298], [8.864, 7.868, 6.354], [10.244, 1.808, 11.982], [2.208, 7.506, 10.779], [5.533, 2.681, 6.692], [7.373, 4.471, 6.052], [2.384, 2.802, 8.907], [2.845, 8.187, 13.276], [9.104, 4.032, 10.537], [5.201, 5.097, 11.826], [10.433, 10.126, 8.582], [5.424, 9.687, 14.805], [8.777, 1.279, 9.774], [9.577, 8.006, 10.034], [3.383, 1.709, 9.569], [8.182, 7.486, 9.368], [9.747, 3.645, 5.403], [7.304, 3.575, 8.496], [9.928, 2.061, 5.783], [6.413, 6.204, 11.892], [0.399, 8.45, 12.365], [4.35, 5.27, 8.811], [6.373, 3.944, 7.202], [3.257, 9.418, 9.276], [0.784, 9.171, 7.57], [3.167, 4.187, 8.692], [1.285, 4.577, 13.46], [1.869, 3.405, 12.494], [6.188, 0.344, 5.673], [8.029, 0.079, 7.518], [1.421, 7.861, 8.256], [1.294, 2.182, 11.566], [2.064, 2.247, 7.444], [4.922, 0.519, 8.025], [6.571, 2.501, 13.096], [10.311, 8.581, 6.433], [8.949, 4.845, 6.184], [3.718, 6.763, 8.891], [1.176, 6.044, 12.74], [8.401, 7.509, 12.142], [8.53, 4.494, 9.094], [4.15, 0.293, 9.446], [1.906, 10.106, 6.887], [2.13, 1.106, 6.31], [8.908, 1.115, 11.371], [5.07, 1.144, 6.525], [5.334, 5.141, 7.543], [6.349, 8.5, 14.206], [5.926, 8.666, 12.587], [4.872, 0.104, 10.878], [7.899, 5.927, 9.565], [7.746, 10.481, 5.912], [3.649, 1.097, 5.727], [9.071, 6.394, 5.679], [4.998, 4.926, 10.241], [6.203, 3.846, 12.227], [9.815, 1.931, 7.412], [0.899, 1.515, 5.312], [7.887, 8.799, 14.257], [9.45, 4.824, 7.741], [9.256, 0.728, 8.351], [8.181, 7.773, 7.839], [7.981, 8.925, 5.473], [4.051, 5.485, 12.819], [7.629, 1.69, 12.157], [8.751, 1.072, 5.195], [1.736, 7.526, 12.305], [6.921, 8.214, 10.125], [1.202, 2.77, 10.024], [5.0, 4.052, 19.771], [6.841, 9.318, 23.246], [5.95, 0.361, 16.381], [8.591, 6.734, 22.147], [5.089, 1.482, 22.145], [3.095, 4.879, 19.519], [5.089, 6.731, 22.148], [8.546, 6.462, 20.052], [6.797, 5.248, 19.535], [9.087, 8.528, 16.66], [5.084, 2.612, 18.346], [2.997, 8.758, 18.708], [1.588, 0.112, 23.616], [6.275, 9.354, 17.704], [-0.156, 5.325, 21.668], [7.857, 0.592, 15.73], [-0.16, 9.32, 23.247], [1.589, 6.732, 22.152], [-0.163, 10.574, 21.663], [3.226, 6.208, 18.022], [1.624, 0.83, 19.998], [3.338, 10.569, 21.661], [-0.16, 4.068, 23.249], [6.841, 2.595, 21.857], [1.588, 2.918, 23.672], [1.576, 6.39, 20.017], [8.837, 7.702, 18.355], [6.93, 6.579, 17.903], [8.707, 1.345, 19.807], [8.591, 8.169, 23.674], [10.258, 4.086, 13.758], [5.089, 0.11, 23.618], [6.773, 10.381, 19.539], [-0.159, 7.85, 21.857], [1.633, 8.346, 16.242], [8.581, 3.976, 19.588], [8.588, 0.111, 23.622], [4.888, 7.846, 18.396], [8.591, 1.482, 22.147], [3.34, 9.318, 23.245], [10.329, 10.517, 19.424], [1.59, 8.172, 23.676], [0.422, 0.365, 17.559], [10.313, 6.212, 17.979], [6.842, 10.568, 21.661], [3.339, 7.844, 21.86], [5.123, 9.264, 19.9], [4.355, 7.806, 16.434], [0.208, 8.581, 19.041], [3.444, 10.509, 19.538], [-0.16, 2.602, 21.854], [1.406, 10.318, 15.928], [2.214, 0.905, 11.905], [6.841, 7.845, 21.858], [8.587, 5.36, 23.619], [1.559, 7.449, 18.062], [8.418, 9.308, 19.504], [10.285, 10.446, 14.814], [5.09, 2.918, 23.671], [3.336, 5.317, 21.665], [-0.158, 5.015, 19.636], [5.19, 6.566, 19.963], [6.838, 5.319, 21.663], [3.339, 2.595, 21.858], [5.088, 5.36, 23.621], [3.339, 4.067, 23.249], [8.592, 2.919, 23.674], [1.587, 1.484, 22.143], [6.729, 3.89, 17.925], [5.09, 8.169, 23.672], [6.84, 4.066, 23.247], [1.59, 5.361, 23.628], [1.201, 2.114, 15.678], [1.395, 3.85, 19.545], [6.856, 1.385, 18.132], [3.94, -0.007, 12.865], [3.366, 3.461, 17.747], [8.208, 5.699, 14.362], [9.598, 2.207, 15.243], [5.232, 1.727, 13.468], [8.181, 2.616, 18.511], [3.636, 6.675, 14.952], [3.028, 0.526, 14.838], [5.058, 1.345, 20.032], [4.1, 0.726, 17.739], [8.829, 9.631, 15.398], [7.516, 3.173, 14.255], [2.166, 4.734, 14.807], [4.806, 4.842, 15.613], [3.267, 2.846, 15.645], [8.538, 4.942, 12.549], [5.309, 2.298, 16.2], [6.787, 5.127, 15.88], [9.1, 2.952, 17.038], [5.93, 7.009, 14.641]]}, "run_times": ["melt and quench of 2 cells with the learned potential PET-MAD, 64 runs (167 atoms): 2,063 to 5,557 s each on 4 vCPUs (AMD EPYC, Intel Xeon).", "r²SCAN relaxation, 128 runs (167 atoms): 404 to 10,695 s each on 16 vCPUs (AMD EPYC, Intel Xeon).", "HSE06 single point, 3 runs (167 atoms): 471 to 1,102 s each on 16 vCPUs (AMD EPYC, Intel Xeon)."]}